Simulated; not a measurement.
{"formula": "Sn2(PO4)Cl", "space_group": "Ama2", "property": "elastic stiffness", "method": {"name": "r²SCAN, from the stresses under strains of about 1% with the atoms relaxed, at 0 K", "program": "dft", "known_error": "In our tests of r²SCAN on semiconductors and insulators without moments, the bulk modulus was typically 6% from the measured one (167 crystals), and the shear modulus 4%, mostly too high (57)."}, "notes": ["The constants are the independent ones, in Voigt's notation, with x along a and y in the plane of a and b.", "The first three moduli are a polycrystal's, as Hill's means of Reuss's and Voigt's bounds, and they give the sound speeds and the Debye temperature. The hydrostatic bulk modulus is a single crystal's, in the limit of zero pressure. The minimum conductivity is Cahill's estimate of what vibrations alone would carry in the same solid fully disordered, at high temperature, and isn't the crystal's.", "An elastically stable crystal can still have unstable vibrations.", "The values leave out spin–orbit coupling.", "The remaining notes are on the crystal's structure and ground state.", "The gap in r²SCAN is typically 20 to 30% too narrow, by our tests."], "values": {"bulk_modulus_GPa": 34.4, "shear_modulus_GPa": 20.3, "young_modulus_GPa": 50.9, "poisson_ratio": 0.25, "elastically_stable": true, "elastic_constants_GPa": {"C11": 39.4, "C12": 22.1, "C13": 16.3, "C22": 105, "C23": 26.2, "C33": 64.7, "C44": 20.3, "C55": 22.7, "C66": 15.1}, "density_g_per_cm3": 4.28, "hydrostatic_bulk_modulus_GPa": 31.2, "bulk_modulus_bounds_GPa": [31.2, 37.6], "shear_modulus_bounds_GPa": [19.3, 21.3], "universal_anisotropy_index": 0.71, "bulk_over_shear_modulus": 1.69, "young_moduli_along_x_y_z_GPa": [32.8, 88.0, 54.8], "linear_compressibilities_along_x_y_z_per_TPa": [19.9, 3.03, 9.22], "longitudinal_sound_speed_km_per_s": 3.79, "transverse_sound_speed_km_per_s": 2.18, "mean_sound_speed_km_per_s": 2.42, "debye_temperature_K": 276, "minimum_lattice_thermal_conductivity_W_per_m_K": 0.66}, "structure": {"cell": {"a": 13.34, "b": 8.904, "c": 4.81}, "sites": [["Sn", "8c", 0.111, 0.1964, 0], ["P", "4b", 0.25, 0.3658, 0.4838], ["O", "4b", 0.25, 0.0404, 0.977], ["O", "4b", 0.25, 0.3133, 0.1748], ["O", "8c", 0.1546, 0.3076, 0.6228], ["Cl", "4a", 0, 0, 0.5882]], "relaxed_in": "r²SCAN", "starting_structure": "a calculated one from the Materials Project"}, "ground_state": {"method": "r²SCAN", "program": "dft", "energy_above_hull_meV_per_atom": 0, "magnetic_order": "none"}, "run_times": {"this_property": ["r²SCAN relaxation in a fixed cell for the elastic constants, 7 runs (16 atoms, 72 k-points): from 11 s (1 step) to 37 s (7 steps) on 16 vCPUs (AMD EPYC), summing to 3.2 min."]}}